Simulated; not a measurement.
{"formula": "FeNi4Cu2", "space_group": "C2/m", "property": "relaxed structure and formation energy", "method": {"name": "r²SCAN", "program": "dft", "known_error": "On magnetic metals in our tests, it missed measured formation enthalpies by 0.08 eV per atom and volumes by 2% on average. Its competing phases and elements may have used any of our builds. Put on one zero, their energies agreed within 0.13 meV per atom in nine of ten, but about one magnetic run in fifty ended in another state."}, "notes": ["A learned potential took the relaxation's first steps, and DFT finished it. No distortion of lower symmetry was looked for, except any that an order of spins or orbitals brings, so the crystal may be unstable against one.", "The hull is built from a list of measured and predicted phases of these elements, in the same method. Most of those were relaxed by a learned potential and then loosely by DFT, which in a few left the potential's cell as it was.", "In our tests the cohesive energies of 22 transition metals missed by 0.4 eV per atom on average, and a compound carries its elements' errors in proportion.", "The states at the Fermi level are averaged over about 0.1 eV.", "A label such as Ni1 counts that element's sites, in the structure's order.", "The formation energy is relative to ferromagnetic bcc Fe, ferromagnetic fcc Ni and fcc Cu.", "Our list of phases has no other structure of this formula, so none was compared.", "r²SCAN puts the magnetic metals Cr, Fe and Co too low in energy beside many of their compounds, so one that has been made can seem unstable, most of all where that element is among its competing phases. In our tests, the formation energies of CoSb, Co₂P, Zr₂Co, HfCo₂, FeGe, FeSi and Cr₃Si lay about 0.1 to 0.2 eV per atom above measured ones, but those of Pt's alloys with Cr or Fe (CrPt₃, FePt, FePt₃ and Fe₃Pt) lay about as far below.", "r²SCAN can give a metal moments that are too large, or that the real one lacks, and can choose the wrong order."], "structure": {"cell": {"a": 7.935, "b": 3.474, "c": 5.614, "beta": 98.01}, "sites": [["Fe", "2a", 0, 0, 0], ["Ni", "4i", 0.2855, 0, 0.8637], ["Ni", "4i", 0.4309, 0, 0.2852], ["Cu", "4i", 0.1448, 0, 0.4304]], "relaxed_in": "r²SCAN", "before_relaxation": {"source": "a calculated one from the Alexandria database", "space_group": "C2/m", "cell": {"a": 7.99, "b": 3.532, "c": 5.643, "beta": 97.9}, "sites": [["Fe", "2a", 0, 0, 0], ["Ni", "4i", 0.286, 0, 0.8637], ["Ni", "4i", 0.4303, 0, 0.2832], ["Cu", "4i", 0.1442, 0, 0.4296]]}}, "values": {"formation_energy_eV_per_atom": 0.007, "energy_above_hull_meV_per_atom": 82, "cohesive_energy_eV_per_atom": 4.43, "band_gap_eV": 0.0, "states_at_fermi_level_per_eV_per_atom": 0.86, "unenhanced_sommerfeld_coefficient_mJ_per_K2_per_mol_of_atoms": 2.03, "density_g_per_cm3": 9.05, "volume_Å3_per_atom": 10.95, "magnetic_order": "ferromagnetic", "kind_of_order_is_decided_in_this_method": true, "net_moment_μB_per_formula_unit": 5.36, "dimensions_of_bonding": 3, "is_polar": false, "nearest_neighbours_Å": {"Ni–Ni": 2.43, "Cu–Cu": 2.46, "Fe–Ni": 2.47}, "neighbours": {"Fe": "10 Ni (4 at 2.47, 4 at 2.48 and 2 at 2.49 Å) and 2 Cu at 2.53 Å [cuboctahedron]", "Ni1": "6 Ni at 2.43 to 2.51 Å, 3 Fe (2 at 2.48 and 1 at 2.49 Å) and 3 Cu (2 at 2.51 and 1 at 2.53 Å) [cuboctahedron]", "Ni2": "2 Fe at 2.47 Å, 5 Ni (1 at 2.48, 2 at 2.50 and 2 at 2.51 Å) and 5 Cu (4 at 2.49 and 1 at 2.52 Å) [cuboctahedron]", "Cu": "3 Cu (2 at 2.46 and 1 at 2.53 Å), 8 Ni at 2.49 to 2.53 Å and 1 Fe at 2.53 Å [cuboctahedron]"}, "shortest_distances_of_other_pairs_Å": {"Fe–Fe": 3.47}, "lowest_mixture_of_other_formulas": [{"formula": "FeNi3", "space_group": "Pm-3m", "share_of_atoms": 0.457, "formation_energy_eV_per_atom": -0.13, "structure_is_from": "the Materials Project"}, {"formula": "Cu", "share_of_atoms": 0.286}, {"formula": "FeNi8", "space_group": "I4/mmm", "share_of_atoms": 0.257, "formation_energy_eV_per_atom": -0.06, "structure_is_from": "Alexandria"}], "energy_above_that_mixture_meV_per_atom": 82}, "run_times": {"relaxation_and_ground_state": ["The learned potential PET-OMat, first guess at the structure, which DFT may not use (7 atoms): 7 s on 4 vCPUs (Intel Xeon).", "r²SCAN single point, 2 runs (7 atoms): 13 s (120 k-points, spin-polarised) and 14 s (576 k-points, light settings) on 4 vCPUs (AMD EPYC).", "r²SCAN single point, 14 runs (spin-polarised): from 9 s (7 atoms, 576 k-points, light settings) to 2.0 min (28 atoms, 200 k-points, light settings) on 16 vCPUs, summing to 7.6 min.", "r²SCAN relaxation, 4 runs (spin-polarised): from 23 s (7 atoms, 576 k-points, 6 steps) to 67 s (28 atoms, 144 k-points, 5 steps) on 16 vCPUs (AMD EPYC), summing to 2.5 min.", "r²SCAN single point with band energies, 2 runs (7 atoms, 1,280 k-points, bands at 399 k-points, spin-polarised): 27 to 31 s each on 16 vCPUs (AMD EPYC).", "Together these used 3.0 vCPU-hours."]}}